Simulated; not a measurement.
{"material": "amorphous In₅₄Sn₂₅Zn₂₁ oxide", "nominal_atomic_percent": {"In": 21.43, "O": 60.32, "Sn": 9.92, "Zn": 8.33}, "how_its_cells_were_made": "The learned potential PET-MAD-S 1.6 cooled 6 melts of about 101 atoms (starting temperature 3300 to 4200 K) at 82 to 230 K/ps, with its pressure corrected to DFT's, to 45% of their starting temperature, and then to 300 K in a few ps. VASP, in r²SCAN+rVV10 without spin, then relaxed each glass's atoms and volume at 0 K. Springs kept the hot anions from pairing. So fast a quench leaves more disorder than a real glass has, and the composition may really crystallise or unmix.", "cell": "Number 1 of 6. One cell's values scatter about the glass's.", "atoms_in_the_cell": {"In": 22, "O": 61, "Sn": 10, "Zn": 8}, "structure": {"method": "A learned potential's quench, last relaxed in r²SCAN+rVV10 by our DFT code.", "cubic_cell_side_angstrom": 10.964, "positions_angstrom": {"In": [[4.96, 5.19, 9.97], [7.7, 5.49, 7.6], [5.76, 4.41, 2.03], [6.3, 0.11, 5.28], [6.24, 8.47, 6.84], [2.29, 3.06, 7.92], [9.92, 7.55, 8.96], [10.15, 2.95, 8.89], [9.0, 9.5, 3.08], [9.11, 10.88, 7.36], [7.07, 2.72, 9.66], [4.82, 7.65, 3.8], [0.6, 8.54, 0.44], [3.81, 1.38, 3.73], [2.01, 4.13, 0.62], [0.39, 1.85, 5.0], [0.78, 6.71, 3.17], [0.0, 5.19, 5.77], [1.24, 9.81, 3.89], [3.03, 8.44, 9.15], [6.84, 8.17, 0.72], [9.46, 10.87, 10.86]], "O": [[4.49, 9.69, 7.97], [2.24, 2.6, 4.27], [3.78, 3.89, 6.56], [4.96, 8.36, 1.77], [9.69, 8.8, 10.62], [7.18, 10.27, 7.0], [5.33, 9.14, 5.08], [4.34, 0.89, 5.76], [2.66, 2.04, 0.72], [1.45, 5.05, 4.23], [9.89, 6.44, 4.23], [1.5, 1.41, 6.72], [8.58, 3.51, 7.7], [2.62, 8.87, 0.36], [6.59, 9.07, 9.81], [9.87, 9.02, 7.53], [0.18, 0.61, 3.39], [10.12, 9.62, 4.82], [6.04, 4.19, 8.45], [6.16, 1.4, 8.32], [8.42, 6.28, 9.45], [5.22, 0.76, 2.25], [2.72, 10.83, 2.78], [7.39, 2.94, 2.35], [6.63, 2.18, 5.6], [0.77, 7.29, 5.52], [9.56, 1.41, 6.11], [8.85, 3.59, 10.57], [1.0, 2.35, 9.54], [2.35, 9.61, 5.68], [4.05, 6.99, 10.28], [4.65, 3.37, 3.53], [10.08, 3.54, 4.73], [0.35, 3.25, 1.54], [0.66, 4.39, 7.65], [7.82, 7.71, 5.4], [0.96, 7.4, 9.5], [7.97, 10.06, 1.27], [3.88, 6.25, 5.15], [6.39, 6.0, 0.5], [3.7, 5.15, 1.56], [5.97, 6.66, 7.63], [7.92, 7.79, 2.54], [0.06, 8.65, 2.48], [6.03, 5.96, 3.42], [7.72, 4.89, 5.45], [6.7, 1.0, 10.88], [0.66, 10.92, 0.3], [9.22, 1.33, 1.44], [1.31, 6.32, 1.12], [2.84, 4.48, 9.61], [8.85, 5.22, 2.02], [2.74, 7.73, 3.1], [3.45, 1.43, 8.54], [5.49, 3.43, 0.13], [4.1, 0.0, 10.66], [7.67, 0.1, 3.74], [2.99, 6.9, 7.67], [9.19, 1.01, 9.13], [1.91, 10.19, 8.68], [9.68, 6.33, 7.09]], "Sn": [[3.29, 7.11, 1.19], [8.38, 3.0, 5.7], [9.82, 7.95, 5.81], [3.27, 4.34, 4.55], [2.15, 0.72, 10.07], [5.69, 10.75, 9.37], [7.22, 0.92, 1.94], [7.95, 6.23, 3.83], [2.96, 0.0, 7.03], [9.33, 3.31, 1.64]], "Zn": [[8.26, 5.56, 0.19], [1.69, 5.82, 8.7], [5.28, 2.56, 7.0], [1.06, 1.3, 1.85], [2.56, 7.69, 5.96], [4.46, 5.73, 6.99], [3.93, 10.06, 1.51], [4.62, 1.78, 0.59]]}}, "density": {"method": "The volume that VASP's r²SCAN+rVV10 gave after the learned potential's quench.", "known_error": "It was 4% from the measured density (root mean square) in 45 oxide glasses and dense films.", "g_per_cm3": 6.57}, "thermal_conductivity": {"method": "Calculated by the harmonic theory of Allen and Feldman, in r²SCAN+rVV10 without spin, by our plane-wave PAW DFT code. That relaxed the cell's atoms again at its volume, to 0.003 eV/Å, and found its force constants by perturbation theory, at 500 eV and Γ. They were interpolated to 4×4×4 wavevectors, with the long-ranged forces of the Born charges. A mode's diffusivity sums its couplings to the others by the heat flux, and we gave that sum's delta function a Gaussian's standard deviation of 1 meV, which is four spacings of the lower half of the modes. The modes have Bose–Einstein statistics, and the structure is frozen at every temperature. Anharmonicity, the long free paths of sound waves, any electrons' heat and a film's interfaces are left out.", "known_error": "It usually reads low, and it failed its check on films. For about 55 bulk oxide glasses at room temperature, it gave a median 0.8 of the measured value, and 0.65 to 1.1 for eight in ten. About a quarter of those were measured as diffusivities, which we multiplied by our own heat capacities. For 19 oxide and nitride films the median was 0.8 too, but that range was 0.5 to 1.6, and it predicted the changes between one laboratory's films no better than assuming none. In–Zn and In–Ga–Zn oxides read 0.45 to 0.75, and no oxide of Hf or Zr could be checked. Other temperatures are nearly unchecked, and the cold values can be much lower still, as Si₃N₄'s was at 100 K.", "at_300_k_w_per_m_k": 0.743, "along_x_y_and_z_at_300_k_w_per_m_k": [0.729, 0.781, 0.718], "by_temperature_w_per_m_k": {"100 K": 0.425, "150 K": 0.551, "200 K": 0.64, "250 K": 0.7, "300 K": 0.743, "400 K": 0.794, "500 K": 0.821, "600 K": 0.838}}, "dielectric_response": {"method": "Perturbation theory in r²SCAN+rVV10 by our DFT code, on a shifted 2×2×2 mesh, with the ions' part from the harmonic modes at Γ. One soft mode can dominate that part in a cell.", "known_error": "These weren't themselves checked against measurements. In 356 oxide cells both constants were a median 2% above those of a method in VASP, whose static constant erred by about 25% against measured oxides. That one was 1.6 to 1.8 times too high for five of nine films with much La or Zr, and only 0.4 to 0.6 of the four highest measured constants, those of Nb₂O₅, SrTa₂O₆, LaLuO₃ and a bismuth borate.", "electronic_dielectric_constant": 4.43, "static_dielectric_constant": 15.8, "mean_born_charges_e": {"In": 3.27, "O": -2.11, "Sn": 3.92, "Zn": 2.16}}, "notes_on_the_results": {"remarks": ["3 of the 6 melts showed Bragg peaks at first, and ended amorphous only when cooled again, faster."]}, "run_times": ["r²SCAN+rVV10 relaxation, perturbation theory with a field and Allen–Feldman sums in our DFT code (101 atoms): 704 s on 16 vCPUs (AMD EPYC)."]}